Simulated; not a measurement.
{"formula": "TbPdAs", "space_group": "Pnma", "property": "band gap", "method": {"name": "HSE06, without phonons or spin–orbit coupling", "program": "our DFT code", "known_error": "In our tests HSE06 closed several narrow gaps, of up to 0.3 eV, and an optical one of 0.75 eV. A zero can also be false where the real crystal has a lower symmetry."}, "notes": ["The remaining notes are on the crystal's structure and ground state.", "Tb is calculated as trivalent, with its 4f electrons held in the core, so their moment and levels are left out. Its PAW file is pslibrary's, regenerated with an added f projector that was set by agreement with VASP."], "caution": "The crystal's structure or ground state is in some doubt; see the notes after the results.", "values": {"band_gap_eV": 0.0}, "structure": {"cell": {"a": 7.083, "b": 4.133, "c": 7.91}, "sites": [["Tb", "4c", 0.0297, 0.25, 0.1936], ["Pd", "4c", 0.144, 0.25, 0.5631], ["As", "4c", 0.2488, 0.25, 0.8811]], "relaxed_in": "r²SCAN", "starting_structure": "a calculated one from the Materials Project"}, "ground_state": {"method": "r²SCAN", "program": "our DFT code", "energy_above_hull_meV_per_atom": 0, "band_gap_eV": 0.0, "magnetic_order_without_4f_moments": "none"}, "notes_on_the_results": {"notes": ["The bands touch, cross or nearly do, so any gap is under 0.05 eV.", "The band edges aren't followed once the gap has closed, so how far the bands overlap or have crossed is unknown.", "The remaining notes are on the crystal's structure and ground state.", "The ground state's bands, in r²SCAN, touch or overlap only slightly, and that functional can close a real gap."]}, "run_times": {"this_property": ["Our DFT code, HSE06 single point with band energies (12 atoms, 72 k-points, bands at 9 k-points): 6.7 min on 16 vCPUs (AMD EPYC)."]}}